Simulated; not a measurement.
{"step": "SiH4* → SiH3* + H*", "covered_by": "acac*, 3 in the cell, or 1.9 a nm²", "abbreviations": {"acac": "acetylacetonate, C5H7O2"}, "face": "NiSi(111)", "about": "Part of a network of reactions for the thermal atomic layer deposition of NiSi on itself. The slab was cut from the crystal at rev-vdW-DF2's lattice (a = 5.156, b = 3.364, c = 5.600 Å), and is 8.2 Å thick, with its lowest 57% of atoms held and Ni and Si outermost. In rev-vdW-DF2 it had the lowest surface energy, by only 1 to 3%, of 39 endings of 9 low-index faces that aren't polar, each in its smallest cell, at chemical potentials midway between those of the film's equilibria with its two neighbouring solids. In rev-vdW-DF2's tests of this slab with Cl, CO and an adatom, a finer k-mesh than the energies' moved an energy of adsorption by up to 0.01 eV (0.8%), a wider cell (where the site was the same) by 0.009 eV (0.7%), and more held layers by 0.03 eV (2.3%), where the percentages are of those energies' mean size.", "method": "Plane-wave PAW DFT in our DFT code. rev-vdW-DF2 made the structures and vibrations, from starts that learned potentials proposed, and r²SCAN+rVV10, optB88-vdW and RPBE are single points on those structures. optB88-vdW is close kin to rev-vdW-DF2, so their agreement shows little. RPBE has no dispersion, so it binds large fragments too weakly, to the slab and to each other. A star marks what is adsorbed. Energies are electronic, with no zero-point energy unless they say so. PET-MAD ran with D3 dispersion. The slab is Ni56Si64, with its lowest 68 atoms held, in a cell of 1.54 nm² by 25 Å, with a dipole correction. Its k-mesh is 2×2 shifted for structures and 3×3 shifted for energies, which are extrapolated from a Gaussian smearing of 0.2 eV. Each energy had a search for lower electronic states. rev-vdW-DF2's also tested for a magnet, and the other methods have spin only where it found one. In a bond or a structure the slab's atoms are marked (s) and the layer's (l), and z is from the slab's highest atom under the layer alone. Atoms count as bonded within 1.22 times the sum of their covalent radii plus 0.1 Å, and hollows of different stacking aren't told apart. Wavenumbers are with the slab held still, so by the reduced mass the stretch of a bond to one of its atoms is too low, by up to about half where that atom is much the lighter. The layer is held still too, so the stretch of a heavy atom's bond to one of its light atoms can be several times too low. The layer's copies are spectators, and whatever the equation names is added to them. Every structure has that same count, which stay whole on the slab but are arranged anew, and its energy is taken against the layer alone, as its own search arranged it, which needn't be the lowest way. What is added can squeeze the spectators into the rest of a small cell, which can cost more than on a wide face at this coverage. Only a metal atom that is added, bare or in a complex, may bond to spectators, and not if one of its ligands is their like. Any other bond to one counts as another species, and so as another step. Whether such a layer would form, or last at a process's temperature, isn't tested here. Each reactant and product is at its lowest found, in a cell of its own with the whole layer. But SiH4* was sought by landing the free molecule, so a lower form may lie behind a barrier. A path may pass through such a form, and the values still count from the given one.", "the_layer_alone_in_rev-vdW-DF2": {"copies_by_their_bonds": {"C to 1 Ni; C to 1 Si; O to 1 Si (×2)": 2, "C to 1 Si (×2); O to 1 Ni; O to 1 Si": 1}}, "search": "The learned potential PET-MAD began 18 scans and 40 guesses with the bonds half made, tried tops in 208 further arrangements of the spectators, and refined the lowest. DFT tried 3 of its lowest paths, and a lower one may exist. Moves between sites, of the spectators too, are taken to be faster than the step.", "known_errors": ["Against 15 barriers of small molecules on Ru, Rh, Ir and NiAl, derived from measurements (three are those of functionals that match molecular beams, one of them RPBE), the mean absolute error was 0.41 eV (46% of the mean size) in rev-vdW-DF2, 0.50 (55%) in r²SCAN+rVV10, 0.35 (39%) in optB88-vdW and 0.16 (18%) in RPBE. On average rev-vdW-DF2 put the 7 from the gas 0.56 eV (77%) too low, the 5 splittings on the surface 0.29 eV (31%) too low and the 3 recombinations 0.28 eV (22%) too high. In rev-vdW-DF2, 29 differences between them of over 0.2 eV (0.87 on average) were 58% off, and 86% had the right sign. So rev-vdW-DF2 missed our pass mark (0.2 eV and 25%, with differences under 50% off and 85% right in sign). RPBE met it. Trends between faces are barely tested. No measured case had a halogen, a precursor or a large ligand, or was on Mo or a silicide.", "That check is of clean faces. Among spectators only two values were checked, water's binding among O on Ru and CO's barrier to burning among O on Rh (with 0.44 of a layer, against the measured 0.5), and the mean absolute error was 0.18 eV (20% of the mean size) in rev-vdW-DF2, 0.33 (37%) in r²SCAN+rVV10, 0.18 (21%) in optB88-vdW and 0.27 (30%) in RPBE. These are too few for a pass.", "A lower arrangement may exist. A fragment that is no step's reactant has seldom had such a start.", "Of 161 random states and tops on covered faces, a search twice as long from another seed found one lower by over 0.1 eV for 29 (18%), by 1.12 eV at most, and only a higher one for 25. It found one for 1 of the 2 that had none.", "In 14 random cases with no spin in the narrower cells, VASP's r²SCAN+rVV10 gave the saddles' heights over their two ends within 0.008 eV of this program's on average (1.0% of their mean size), and 0.04 eV at worst."], "outcome": "The top is a saddle that was converged on DFT's forces, with a negative curvature along its mode. DFT relaxations from its two sides gave the structures before and after it. Those could stop at 0.05 eV/Å, so either may be a shelf and no true minimum.", "top_above_the_reactants_eV": {"covered": {"rev-vdW-DF2": 0.23, "r²SCAN+rVV10": 0.19, "optB88-vdW": 0.3, "RPBE": 0.37, "range": "0.18 eV, 66% of their mean size (0.11 eV without RPBE)"}, "clean": {"rev-vdW-DF2": 0.2, "r²SCAN+rVV10": 0.15, "optB88-vdW": 0.25, "RPBE": 0.25}}, "top_above_the_free_molecule_eV": {"covered": {"rev-vdW-DF2": -0.08, "r²SCAN+rVV10": -0.14, "optB88-vdW": -0.09, "RPBE": 0.57, "range": "0.71 eV, 323% of their mean size (0.06 eV without RPBE)", "signs": "differ, but only by RPBE's"}, "clean": {"rev-vdW-DF2": -0.07, "r²SCAN+rVV10": -0.13, "optB88-vdW": -0.06, "RPBE": 0.38}}, "top_above_the_products_eV": {"covered": {"rev-vdW-DF2": 1.25, "r²SCAN+rVV10": 1.43, "optB88-vdW": 1.28, "RPBE": 1.33, "range": "0.18 eV, 14% of their mean size (0.18 eV without RPBE)"}, "clean": {"rev-vdW-DF2": 1.41, "r²SCAN+rVV10": 1.59, "optB88-vdW": 1.44, "RPBE": 1.44}}, "reaction_energy_eV": {"covered": {"rev-vdW-DF2": -1.02, "r²SCAN+rVV10": -1.23, "optB88-vdW": -0.98, "RPBE": -0.96, "range": "0.27 eV, 26% of their mean size (0.25 eV without RPBE)", "signs": "agree"}, "clean": {"rev-vdW-DF2": -1.21, "r²SCAN+rVV10": -1.43, "optB88-vdW": -1.19, "RPBE": -1.19}}, "rise_of_the_top_from_the_clean_face_eV": {"rev-vdW-DF2": -0.01, "r²SCAN+rVV10": -0.01, "optB88-vdW": -0.03, "RPBE": 0.19, "range": "0.22 eV, of values near zero (0.02 eV without RPBE)", "signs": "too near zero to tell"}, "rates": {"about": "By transition-state theory, at kT/h over the highest in free energy of the top and the two sides, with no tunnelling, diffusion or count of equivalent paths. Where two fragments meet, a constant is per site, and is to be multiplied by both coverages. The adsorbate's atoms vibrate harmonically on a rigid slab, with imaginary modes and those under 50 cm⁻¹ raised to that, which understates the entropy of what is loosely bound. They leave out the layer's own vibrations and the entropy of its arrangements.", "°C": [200, 300, 400], "forward": {"rev-vdW-DF2_zero_point_change_to_the_top_eV": -0.06, "rev-vdW-DF2_prefactor_over_the_top_at_300_°C_per_s": "2.3e+11", "log10_rate_constant_per_s": {"rev-vdW-DF2": [9.5, 9.8, 10.0], "r²SCAN+rVV10": [9.9, 10.2, 10.3], "optB88-vdW": [8.7, 9.2, 9.5], "RPBE": [8.1, 8.6, 9.0], "range": [1.8, 1.6, 1.3], "range_without_RPBE": [1.2, 1.0, 0.8]}}, "backward": {"rev-vdW-DF2_zero_point_change_to_the_top_eV": -0.05, "rev-vdW-DF2_prefactor_over_the_top_at_300_°C_per_s": "5.6e+12", "log10_rate_constant_per_s": {"rev-vdW-DF2": [0.0, 2.2, 3.8], "r²SCAN+rVV10": [-1.9, 0.6, 2.5], "optB88-vdW": [-0.4, 1.9, 3.6], "RPBE": [-0.9, 1.5, 3.2], "range": [1.9, 1.6, 1.3], "range_without_RPBE": [1.9, 1.6, 1.3]}}, "from_the_gas": {"about": "Of an ideal gas that is trapped at every collision, and then either leaves or takes this step, on 15 sites a nm². It assumes a free way to where the path begins, which may be a ready hole in the layer, so the real chance may be orders of magnitude lower.", "collisions_per_site_and_s_at_10_Pa": [14000.0, 13000.0, 12000.0], "log10_chance_per_collision_if_the_way_in_is_free": {"rev-vdW-DF2": [-1.8, -1.9, -1.9], "r²SCAN+rVV10": [-1.2, -1.4, -1.5], "optB88-vdW": [-1.7, -1.8, -1.8], "RPBE": [-8.7, -7.6, -6.8], "range": [7.5, 6.2, 5.3], "range_without_RPBE": [0.6, 0.5, 0.4]}}}, "in_rev-vdW-DF2": {"apart": {"SiH4*": "it lies clear of the slab", "H*": "H to 1 Si", "SiH3*": "Si to 1 Si"}, "along_the_path": {"before": {"eV_against_the_top_on_the_structures_mesh": -0.24, "parting_Si1–H5_Å": 1.49, "bonded": "it lies clear of the slab"}, "top": {"eV_against_the_top_on_the_structures_mesh": 0.0, "parting_Si1–H5_Å": 1.64, "bonded": "H to 1 Si"}, "after": {"eV_against_the_top_on_the_structures_mesh": -0.7, "parting_Si1–H5_Å": 2.68, "bonded": "Si to 1 Si; H to 1 Si"}}, "at_the_top": {"bonds_to_the_slab_Å": {"H5–Si(s)": [1.83]}, "own_bonds_Å": {"Si1–H2": 1.5, "Si1–H3": 1.5, "Si1–H4": 1.5, "Si1–H5": 1.64}, "bader_charge_e": -0.16, "bader_charges_e": {"Si1": 2.35, "H2": -0.64, "H3": -0.65, "H4": -0.65, "H5": -0.57}, "work_function_eV": {"the_layer_alone": 3.85, "with_it": 3.87}, "wavenumbers_cm-1": "274i 95 122 220 303 424 485 808 843 898 962 1320 2112 2120 2136", "to_the_nearest_spectators_Å": ["H2–H(l) 2.37", "Si1–O(l) 3.16", "Si1–O(l) 5.34"], "structure_Å": "Si1 0.00 0.00 2.47; H2 -1.39 0.54 2.57; H3 -0.05 -1.44 2.88; H4 0.82 0.77 3.46; H5 1.15 -0.16 1.31; Si(s) 2.12 -0.97 -0.02; H(l) -3.70 0.04 2.37; O(l) -0.58 3.04 1.86; O(l) -3.69 -3.78 1.69"}}, "notes": ["Some of the clean face's values are from a cell of another width.", "On the clean face, the saddle's mode hardly changes the reacting Si–H distance, so it's mainly another motion, such as a turn, a slide or an approach to the slab.", "In RPBE the reactant lies above the free molecule at this structure, so barriers and rates from that state mean little there."], "run_times": ["a search for a fragment's layers with the learned potential PET-MAD (190 atoms): 1,984 s on 16 vCPUs (AMD EPYC).", "anneals by molecular dynamics, and relaxations with a learned potential, and not DFT (162 atoms): 159 s on one shared H100.", "relaxations with a learned potential, and not DFT (162 atoms): 2 s on one shared H100.", "rev-vdW-DF2 relaxation of a slab in our DFT code, 4 runs (162 atoms): 160 to 664 s each on 16 vCPUs (AMD EPYC).", "rev-vdW-DF2 single point on a slab in our DFT code, with a search for lower electronic states, 4 runs (162 to 167 atoms): 59 to 1,009 s each on 16 vCPUs (AMD EPYC, Intel Xeon).", "a search for a fragment's poses with the learned potential PET-MAD (125 atoms): 537 s on 16 vCPUs (Intel Xeon).", "a search for a step's saddles with the learned potential PET-MAD, 2 runs (125 to 167 atoms): 1,744 to 6,563 s each on 16 vCPUs (Intel Xeon).", "a search for a fragment's poses among spectators with the learned potential PET-MAD (167 atoms): 964 s on 16 vCPUs (AMD EPYC).", "rev-vdW-DF2 search for a saddle and its ends in our DFT code, with the learned potential PET-MAD choosing the steps (167 atoms): 4,437 s on 16 vCPUs (Intel Xeon).", "r²SCAN+rVV10 single point on a slab in our DFT code, with a search for lower electronic states, 2 runs (162 to 167 atoms): 350 to 417 s each on 16 vCPUs (AMD EPYC, Intel Xeon).", "optB88-vdW single point on a slab in our DFT code, with a search for lower electronic states, 2 runs (162 to 167 atoms): 77 to 139 s each on 16 vCPUs (AMD EPYC).", "RPBE single point on a slab in our DFT code, with a search for lower electronic states, 2 runs (162 to 167 atoms): 61 to 75 s each on 16 vCPUs (AMD EPYC).", "rev-vdW-DF2 force constants of an adsorbate by finite differences in our DFT code (167 atoms): 1,445 s on 16 vCPUs (Intel Xeon)."]}